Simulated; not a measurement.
{"material": "amorphous Mg₀.₆Hf₀.₄O₁.₄ on Si₃Ge", "family": "amorphous insulators on silicon, germanium and other cubic channels", "design": {"channel": "Si3Ge", "host": "Mg", "guest": "Hf", "share": 0.4, "nitrogen": 0}, "what": "band alignment of amorphous Mg₀.₆Hf₀.₄O₁.₄ and Si₃Ge(001), as the mean of 10 stacks", "method": "A stack is periodic, with two abrupt interfaces on Si₃Ge(001), and has no native oxide, interlayer, hydrogen or fixed charge. The insulator has just enough extra anions to take the electrons of the faces' cut bonds. The channel is an unstrained, ordered cell of eight atoms, and not a random alloy. The insulator was melted and quenched between the faces by the learned potential PET-MAD, with every mass set to 25 u, under restraints that keep the channel whole, its back bonds free of anions, the anions apart and the film unpolarised. Then r²SCAN relaxed it for up to about eight steps at one k-point, with the channel's inner planes held, and lined up the two sides by the potentials at their atoms. The insulator's edges are medians over 6 cells of the glass alone, which PET-MAD quenched and r²SCAN relaxed. They are from PBE0 with 1/ε∞ of exact exchange, in one snapshot of PET-MAD's zero-point and 300 K vibrations. The channel's edges are HSE06's at r²SCAN's lattice, with the valence edge raised as spin–orbit coupling raises r²SCAN's. The code is our DFT code, but for the channel's lattice and spin–orbit shift and the glass's ε∞, which are VASP's. The optical permittivity is from r²SCAN in VASP.", "check_against_measurements": {"summary": "This method failed its check, against internal photoemission from one group on 12 channels and photoemission from seven groups on silicon. Between channels, a change in the insulator's conduction edge over the channel's valence edge was 0.68 eV off (root mean square), where 0.5 was allowed and predicting no change gives 0.70. A change of insulator was 0.69 eV off for electrons, against 0.64, and 0.87 for holes, against 0.92. Without silica, both were about twice as far off as predicting no change. Against internal photoemission, the conduction edges of insulators other than silica lay 0.5 eV too low on silicon, on average, and 0.5 eV too high on germanium. Barriers for holes were 0.7 eV too high on average, and Al₂O₃'s and HfO₂'s on silicon 0.9 to 2.3 eV too high. Nine of the alloy channels weren't compared, SiGe among them. The channel's gap, which the barrier for electrons subtracts, is unchecked, as are the density, the permittivity and the bonds.", "properties": {}}, "caveats": ["The potential feels no long-range field, and it sets where the ions near the interface end up, and so the interface's dipole. Melting eight pairs again in r²SCAN moved their mean barriers by up to 0.7 eV, and the standard errors leave that out.", "A stack has a gap if r²SCAN gives it over 0.3 eV at its one k-point. The others are averaged in, and the mean is unsound if they are the majority.", "By our own rule, a cell is partly crystallised if its cations' strongest Bragg peak is over half a perfect crystal's. Glassy ones have 0.15 to 0.4 of it, and some lie between.", "The hybrid's gaps of these glasses can miss those of real films by about 2 eV either way. Silica's is 9.9 eV against a measured 8.9 (Afanas'ev and Stesmans, 2000)."], "against_photoemission": "This very pair wasn't compared. In the check's MgO on Si, the insulator's conduction edge over the channel's valence edge is 0.80 eV below one group's measured value, and the barrier for holes is 0.31 eV above what follows from that group's gap of the insulator. This design may miss by another amount.", "percent_of_stacks_with_a_gap": 100.0, "channel_gap_ev": 0.915, "values": {"electron_barrier_ev": 2.168, "hole_barrier_ev": 3.132, "insulator_gap_ev": 6.215, "density_g_cm3": 6.13, "optical_permittivity": 3.437}, "standard_errors_of_sampling": {"electron_barrier_ev": 0.105, "hole_barrier_ev": 0.097, "insulator_gap_ev": 0.055, "density_g_cm3": 0.025, "optical_permittivity": 0.021}, "standard_deviation_between_stacks_ev": 0.294, "with_the_glass_edges_from": {"r2scan": {"electron_barrier_ev": 1.573, "hole_barrier_ev": 1.829}, "hse06": {"electron_barrier_ev": 1.811, "hole_barrier_ev": 2.587}, "dielectric_dependent_pbe0_at_rest": {"electron_barrier_ev": 2.283, "hole_barrier_ev": 3.232}}, "partly_crystallised_but_counted_with_the_rest": {"stacks": "0 of 10", "cells_of_the_glass": "0 of 6"}, "definitions": "The barrier for holes is the channel's valence edge less the insulator's, and that for electrons is the insulator's conduction edge less the channel's. By our own rule, the glass's valence edge passes over one filled level for every 20 anions, which in oxides usually puts it 0.2 to 0.7 eV under the highest, and with nitrogen can put it further. Its conduction edge passes over up to as many empty levels that are spread over fewer than ten atoms.", "run_times": ["r²SCAN and HSE06 on the channel's crystal in our DFT code (8 atoms): 120 s on 16 vCPUs (Intel Xeon).", "melt, quench and vibrations of the glass with PET-MAD, 6 runs (113 atoms): 3,678 to 3,972 s each on 4 vCPUs (AMD EPYC).", "r²SCAN relaxation of the glass in our DFT code, 6 runs (113 atoms): 161 to 482 s each on 16 vCPUs (AMD EPYC, Intel Xeon).", "levels of the glass in our DFT code, once with HSE06 and twice with dielectric-dependent PBE0, 6 runs (113 atoms): 420 to 601 s each on 16 vCPUs (AMD EPYC).", "melt and quench of the insulator on the channel with PET-MAD, 10 runs (236 atoms): 1,107 to 2,541 s each on 16 vCPUs (AMD EPYC).", "r²SCAN relaxation of the stack in our DFT code, 10 runs (236 atoms): 178 to 485 s each on 16 vCPUs (AMD EPYC, Intel Xeon)."]}